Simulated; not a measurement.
{"material": "amorphous Zr₀.₆Si₀.₄O₁.₇₁N₀.₁₉ on GaN", "family": "amorphous insulators on GaN and silicon carbide", "design": {"channel": "GaN", "host": "Zr", "guest": "Si", "share": 0.4, "nitrogen": 0.1}, "what": "one cell of amorphous Zr₀.₆Si₀.₄O₁.₇₁N₀.₁₉", "formula": "Zr21N6O61Si14", "method": "Quenched from the melt with the learned potential PET-MAD, which also gave the vibrations, and relaxed with its cell in r²SCAN (our DFT code). The gap with vibrations is from one snapshot, so its difference from the gap at rest is noisy. A gap is at Γ. It passes over one filled level for every 20 anions, and up to as many empty ones that are spread over fewer than ten atoms. The optical permittivity is from r²SCAN in VASP.", "check_against_measurements": {"summary": "Barriers for holes were compared with 18 photoemission values from three groups, mostly of simple oxides on GaN. A change of insulator within one group's values was 0.63 eV off, against 1.03 eV for predicting no change, but among the metal oxides alone it was hardly better than predicting no change. Barriers for electrons failed the same check (1.6 eV off, no better than no change), and oxynitrides, the interface's own dipole and the other properties are unchecked.", "properties": {"barrier for holes": {"bar": "missed, with an error in a change of 0.63 eV, where 0.5 was allowed and predicting no change gives 1.03", "least_change_taken_as_resolved": "0.65 eV"}}, "failed": {"barrier for electrons": "an error in a change of 1.63 eV, against a bar of 0.50 and 1.60 for predicting no change"}}, "known_limit": "Against 12 measured cases on GaN and SiC, ten of this method's conduction edges were within about 0.8 eV, as often high as low. MgO's was about 3 eV too low, and that of an oxide of Al and Ti 1.5 eV too high. So a change in the barrier for electrons between insulators was no better than predicting none.", "caveats": ["By our own rule, a cell is partly crystallised if its cations' strongest Bragg peak is over half a perfect crystal's. Glassy ones have 0.15 to 0.4 of it, and some lie between.", "The hybrid's gaps of these glasses can miss those of real films by about 2 eV either way. Silica's is 9.9 eV against a measured 8.9 (Afanas'ev and Stesmans, 2000), and MgO's barriers on GaN are 2.3 eV for holes and 0.1 for electrons, against a measured 1.2 and 2.8 (Supardan and colleagues, 2019)."], "quench_ps": 13.8, "partly_crystallised": false, "density_g_cm3": 4.043, "optical_permittivity_zz": 3.638, "gap_ev": {"r2scan": 3.929, "hse06": 4.922, "dielectric_dependent_pbe0": 5.907, "dielectric_dependent_pbe0_with_vibrations": 6.095}, "cations": {"Si": {"anions_around": 4.071, "median_bond_angstrom": 1.642}, "Zr": {"anions_around": 6.19, "median_bond_angstrom": 2.139}}, "largest_force_left_ev_angstrom": 0.03, "structure_from_learned_potential": {"lattice_angstrom": [[11.175, 0.0, 0.0], [0.0, 11.175, 0.0], [0.0, 0.0, 11.175]], "sites_fractional": [["Si", 0.2297, 0.9957, 0.7762], ["Si", 0.6339, 0.8508, 0.3871], ["O", 0.0333, 0.5411, 0.8819], ["O", 0.0027, 0.4868, 0.1765], ["Zr", 0.8668, 0.1234, 0.6641], ["O", 0.8507, 0.4663, 0.4582], ["O", 0.8333, 0.3433, 0.6901], ["Zr", 0.8332, 0.7834, 0.1473], ["O", 0.1849, 0.565, 0.6926], ["O", 0.7036, 0.8984, 0.0304], ["Si", 0.7385, 0.0288, 0.0894], ["N", 0.9459, 0.3052, 0.0233], ["O", 0.258, 0.1742, 0.4971], ["Zr", 0.9531, 0.3838, 0.8528], ["Zr", 0.948, 0.3235, 0.4504], ["Si", 0.9303, 0.1614, 0.971], ["Zr", 0.191, 0.3203, 0.627], ["O", 0.3427, 0.3285, 0.9218], ["O", 0.7576, 0.8455, 0.3083], ["O", 0.6692, 0.7331, 0.4835], ["Si", 0.5771, 0.3873, 0.238], ["O", 0.2206, 0.7791, 0.5708], ["O", 0.9181, 0.8306, 0.9758], ["O", 0.2295, 0.6693, 0.9176], ["O", 0.6471, 0.2904, 0.318], ["O", 0.0118, 0.7162, 0.1389], ["O", 0.8487, 0.9927, 0.1802], ["N", 0.5014, 0.8027, 0.3349], ["Si", 0.3741, 0.0927, 0.4634], ["O", 0.3245, 0.9533, 0.4771], ["Zr", 0.299, 0.3446, 0.0945], ["Zr", 0.77, 0.8459, 0.8616], ["N", 0.9337, 0.9657, 0.5222], ["Zr", 0.5268, 0.0429, 0.7308], ["Zr", 0.152, 0.081, 0.1646], ["O", 0.1035, 0.3445, 0.7697], ["O", 0.4505, 0.9433, 0.1269], ["O", 0.8766, 0.9645, 0.7661], ["N", 0.3579, 0.9421, 0.7172], ["Zr", 0.1678, 0.6113, 0.511], ["Zr", 0.8342, 0.6331, 0.491], ["O", 0.6213, 0.8945, 0.7561], ["O", 0.0311, 0.0778, 0.0296], ["O", 0.9399, 0.2878, 0.2777], ["Zr", 0.8501, 0.0178, 0.3689], ["O", 0.4608, 0.5876, 0.9779], ["O", 0.2982, 0.0455, 0.2766], ["O", 0.8084, 0.7662, 0.6806], ["O", 0.1216, 0.9806, 0.6767], ["O", 0.6612, 0.9877, 0.4367], ["Zr", 0.9765, 0.8423, 0.66], ["O", 0.2589, 0.513, 0.0843], ["Si", 0.0009, 0.3439, 0.159], ["Zr", 0.4874, 0.6339, 0.4235], ["O", 0.5889, 0.412, 0.7568], ["O", 0.6854, 0.127, 0.659], ["Zr", 0.6393, 0.5493, 0.9821], ["O", 0.3226, 0.5953, 0.4279], ["O", 0.6593, 0.6896, 0.8477], ["Si", 0.3411, 0.8565, 0.594], ["O", 0.7953, 0.1074, 0.9826], ["O", 0.9915, 0.6893, 0.5488], ["O", 0.4479, 0.3178, 0.1946], ["O", 0.3642, 0.3736, 0.6498], ["O", 0.2516, 0.1399, 0.8042], ["O", 0.1059, 0.4215, 0.5021], ["O", 0.7748, 0.4707, 0.8673], ["Si", 0.7314, 0.4405, 0.7293], ["Zr", 0.6191, 0.7142, 0.6741], ["Zr", 0.4542, 0.1126, 0.1773], ["O", 0.3235, 0.7287, 0.1174], ["O", 0.8142, 0.1765, 0.463], ["O", 0.4755, 0.1297, 0.8759], ["O", 0.0658, 0.7518, 0.7967], ["O", 0.4652, 0.7818, 0.5824], ["N", 0.0287, 0.1996, 0.5718], ["O", 0.6322, 0.0988, 0.1523], ["O", 0.1073, 0.6265, 0.3414], ["O", 0.7347, 0.6596, 0.079], ["O", 0.7358, 0.5569, 0.6412], ["Zr", 0.3491, 0.8603, 0.2319], ["Si", 0.3282, 0.6223, 0.0221], ["Si", 0.1312, 0.6208, 0.8127], ["Zr", 0.6233, 0.1916, 0.4715], ["O", 0.634, 0.4253, 0.1098], ["O", 0.1891, 0.9343, 0.8991], ["O", 0.1393, 0.287, 0.1693], ["O", 0.9363, 0.1863, 0.8269], ["N", 0.3068, 0.1482, 0.0577], ["O", 0.5482, 0.5083, 0.3141], ["Si", 0.0064, 0.6141, 0.2437], ["Si", 0.3441, 0.1834, 0.9116], ["O", 0.4727, 0.1361, 0.3646], ["O", 0.4702, 0.1141, 0.5737], ["Si", 0.4986, 0.4208, 0.6383], ["O", 0.8768, 0.6543, 0.3026], ["Zr", 0.1042, 0.0555, 0.4985], ["Zr", 0.1006, 0.8179, 0.9947], ["O", 0.5083, 0.5643, 0.6035], ["O", 0.5725, 0.3438, 0.5414], ["O", 0.1671, 0.9031, 0.1429], ["O", 0.04, 0.0621, 0.3265]]}, "structure_after_r2scan": {"lattice_angstrom": [[11.042, -0.169, -0.093], [-0.169, 11.46, -0.193], [-0.093, -0.193, 10.94]], "sites_fractional": [["Si", 0.2334, 0.992, 0.7768], ["Si", 0.6276, 0.844, 0.3818], ["O", 0.0276, 0.5415, 0.8803], ["O", 0.998, 0.4841, 0.1779], ["Zr", 0.8667, 0.1078, 0.6615], ["O", 0.8546, 0.4725, 0.4479], ["O", 0.8343, 0.3595, 0.682], ["Zr", 0.8404, 0.7815, 0.1434], ["O", 0.1782, 0.5585, 0.6886], ["O", 0.7033, 0.8909, 0.0305], ["Si", 0.7422, 0.02, 0.0892], ["N", 0.9355, 0.3035, 0.0248], ["O", 0.2609, 0.1688, 0.5044], ["Zr", 0.9508, 0.3834, 0.8534], ["Zr", 0.9344, 0.3241, 0.4601], ["Si", 0.9251, 0.1635, 0.9671], ["Zr", 0.1877, 0.3201, 0.6307], ["O", 0.349, 0.3243, 0.9279], ["O", 0.7499, 0.8447, 0.2983], ["O", 0.665, 0.7306, 0.4746], ["Si", 0.585, 0.3896, 0.2421], ["O", 0.2228, 0.7709, 0.5646], ["O", 0.9263, 0.8314, 0.9767], ["O", 0.2309, 0.6618, 0.9132], ["O", 0.654, 0.2967, 0.3232], ["O", 0.017, 0.7066, 0.1283], ["O", 0.8575, 0.989, 0.1777], ["N", 0.4914, 0.7921, 0.3272], ["Si", 0.3693, 0.0869, 0.4491], ["O", 0.3289, 0.9433, 0.4662], ["Zr", 0.3003, 0.3487, 0.1012], ["Zr", 0.777, 0.8481, 0.8603], ["N", 0.9327, 0.961, 0.5169], ["Zr", 0.5293, 0.0414, 0.7324], ["Zr", 0.1456, 0.0887, 0.1664], ["O", 0.1089, 0.3434, 0.7818], ["O", 0.4436, 0.9497, 0.1358], ["O", 0.8874, 0.9615, 0.765], ["N", 0.3606, 0.9398, 0.7146], ["Zr", 0.1652, 0.6032, 0.5066], ["Zr", 0.8298, 0.6334, 0.4836], ["O", 0.6251, 0.8973, 0.7545], ["O", 0.0325, 0.0901, 0.0238], ["O", 0.9361, 0.289, 0.2829], ["Zr", 0.8398, 0.0124, 0.3664], ["O", 0.4624, 0.6046, 0.9871], ["O", 0.2993, 0.0589, 0.2934], ["O", 0.8095, 0.7691, 0.6742], ["O", 0.1246, 0.976, 0.6723], ["O", 0.6565, 0.9776, 0.4386], ["Zr", 0.9834, 0.8393, 0.6537], ["O", 0.2696, 0.5155, 0.0925], ["Si", 0.9964, 0.3438, 0.1636], ["Zr", 0.4801, 0.6303, 0.4207], ["O", 0.5892, 0.4312, 0.7657], ["O", 0.6857, 0.1298, 0.6637], ["Zr", 0.6369, 0.5496, 0.9784], ["O", 0.3195, 0.5677, 0.4276], ["O", 0.6624, 0.6929, 0.846], ["Si", 0.3426, 0.8537, 0.5872], ["O", 0.7945, 0.0928, 0.9761], ["O", 0.9911, 0.6868, 0.5447], ["O", 0.4515, 0.3196, 0.2015], ["O", 0.3618, 0.3788, 0.6562], ["O", 0.2531, 0.134, 0.8073], ["O", 0.1004, 0.4142, 0.5022], ["O", 0.7819, 0.4804, 0.8692], ["Si", 0.7345, 0.4538, 0.7275], ["Zr", 0.619, 0.7178, 0.6721], ["Zr", 0.4616, 0.1183, 0.1773], ["O", 0.2956, 0.7418, 0.1112], ["O", 0.8096, 0.1685, 0.4656], ["O", 0.4787, 0.1281, 0.8844], ["O", 0.0671, 0.7469, 0.7939], ["O", 0.4643, 0.7781, 0.5772], ["N", 0.0255, 0.1982, 0.5775], ["O", 0.6423, 0.092, 0.1592], ["O", 0.1146, 0.6323, 0.334], ["O", 0.737, 0.658, 0.0786], ["O", 0.7351, 0.5627, 0.6367], ["Zr", 0.3419, 0.8689, 0.2412], ["Si", 0.3257, 0.6274, 0.0265], ["Si", 0.1254, 0.6179, 0.809], ["Zr", 0.6215, 0.1964, 0.4805], ["O", 0.633, 0.4295, 0.1084], ["O", 0.1959, 0.9305, 0.901], ["O", 0.1366, 0.2918, 0.1715], ["O", 0.9265, 0.1901, 0.8215], ["N", 0.3075, 0.1522, 0.0653], ["O", 0.56, 0.5093, 0.3212], ["Si", 0.008, 0.6138, 0.2374], ["Si", 0.3468, 0.182, 0.9177], ["O", 0.481, 0.1401, 0.3643], ["O", 0.4705, 0.1053, 0.5697], ["Si", 0.4965, 0.4288, 0.6429], ["O", 0.8811, 0.6613, 0.2972], ["Zr", 0.1012, 0.0616, 0.4981], ["Zr", 0.1161, 0.8106, 0.9989], ["O", 0.5052, 0.5663, 0.6039], ["O", 0.5728, 0.346, 0.5521], ["O", 0.1604, 0.9148, 0.1504], ["O", 0.0373, 0.0719, 0.3254]]}, "run_times": ["r²SCAN and HSE06 on the channel's crystal in our DFT code (4 atoms): 11 s on 16 vCPUs (Intel Xeon).", "melt, quench and vibrations of the glass with PET-MAD, 6 runs (102 atoms): 2,587 to 2,703 s each on 4 vCPUs (AMD EPYC).", "r²SCAN relaxation of the glass in our DFT code, 6 runs (102 atoms): 166 to 780 s each on 16 vCPUs (AMD EPYC, Intel Xeon).", "levels of the glass in our DFT code, once with HSE06 and twice with dielectric-dependent PBE0, 6 runs (102 atoms): 200 to 334 s each on 16 vCPUs (AMD EPYC, Intel Xeon).", "melt and quench of the insulator on the channel with PET-MAD, 10 runs (293 atoms): 1,430 to 2,795 s each on 16 vCPUs (AMD EPYC, Intel Xeon).", "r²SCAN relaxation of the stack in our DFT code, 10 runs (383 atoms): 269 to 546 s each on 16 vCPUs (AMD EPYC, Intel Xeon)."]}